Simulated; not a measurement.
{"material": "amorphous Mg₀.₈Al₀.₂O₁.₁ on GaN", "family": "amorphous insulators on GaN and silicon carbide", "design": {"channel": "GaN", "host": "Mg", "guest": "Al", "share": 0.2, "nitrogen": 0}, "what": "one cell of amorphous Mg₀.₈Al₀.₂O₁.₁", "formula": "Al12Mg48O66", "method": "Quenched from the melt with the learned potential PET-MAD, which also gave the vibrations, and relaxed with its cell in r²SCAN (our DFT code). The gap with vibrations is from one snapshot, so its difference from the gap at rest is noisy. A gap is at Γ. It passes over one filled level for every 20 anions, and up to as many empty ones that are spread over fewer than ten atoms. The optical permittivity is from r²SCAN in VASP.", "check_against_measurements": {"summary": "Barriers for holes were compared with 18 photoemission values from three groups, mostly of simple oxides on GaN. A change of insulator within one group's values was 0.63 eV off, against 1.03 eV for predicting no change, but among the metal oxides alone it was hardly better than predicting no change. Barriers for electrons failed the same check (1.6 eV off, no better than no change), and oxynitrides, the interface's own dipole and the other properties are unchecked.", "properties": {"barrier for holes": {"bar": "missed, with an error in a change of 0.63 eV, where 0.5 was allowed and predicting no change gives 1.03", "least_change_taken_as_resolved": "0.65 eV"}}, "failed": {"barrier for electrons": "an error in a change of 1.63 eV, against a bar of 0.50 and 1.60 for predicting no change"}}, "caveats": ["The hybrid's gaps of these glasses can miss those of real films by about 2 eV either way. Silica's is 9.9 eV against a measured 8.9 (Afanas'ev and Stesmans, 2000), and MgO's barriers on GaN are 2.3 eV for holes and 0.1 for electrons, against a measured 1.2 and 2.8 (Supardan and colleagues, 2019)."], "caution": "Some of these results are doubtful; see the notes after them.", "quench_ps": 13.8, "partly_crystallised": false, "density_g_cm3": 2.87, "optical_permittivity_zz": 2.818, "gap_ev": {"r2scan": 3.476, "hse06": 4.462, "dielectric_dependent_pbe0": 6.202, "dielectric_dependent_pbe0_with_vibrations": 5.887}, "cations": {"Al": {"anions_around": 4.0, "median_bond_angstrom": 1.764}, "Mg": {"anions_around": 4.5, "median_bond_angstrom": 2.021}}, "largest_force_left_ev_angstrom": 0.061, "structure_from_learned_potential": {"lattice_angstrom": [[11.392, 0.0, 0.0], [0.0, 11.392, 0.0], [0.0, 0.0, 11.392]], "sites_fractional": [["Mg", 0.8087, 0.921, 0.7419], ["O", 0.4197, 0.1737, 0.1538], ["O", 0.8639, 0.2398, 0.1634], ["O", 0.2652, 0.1536, 0.8084], ["O", 0.7498, 0.1177, 0.9743], ["O", 0.724, 0.4029, 0.8915], ["O", 0.1516, 0.7688, 0.4274], ["Mg", 0.3263, 0.2756, 0.2565], ["O", 0.7214, 0.6534, 0.8745], ["Mg", 0.4439, 0.5685, 0.6391], ["O", 0.4175, 0.9765, 0.6706], ["O", 0.1479, 0.8162, 0.1773], ["O", 0.2233, 0.8412, 0.6639], ["O", 0.8583, 0.0951, 0.7399], ["Mg", 0.5, 0.8713, 0.7823], ["O", 0.5879, 0.49, 0.7085], ["Mg", 0.3135, 0.4223, 0.8225], ["Mg", 0.3777, 0.3493, 0.494], ["Mg", 0.8956, 0.5321, 0.4017], ["Mg", 0.3949, 0.9432, 0.3327], ["O", 0.6233, 0.1624, 0.7738], ["Mg", 0.0047, 0.2679, 0.2887], ["Mg", 0.1362, 0.4642, 0.3493], ["Al", 0.6767, 0.9617, 0.4514], ["Mg", 0.0261, 0.1217, 0.6831], ["Mg", 0.7741, 0.2636, 0.4373], ["Mg", 0.5609, 0.3116, 0.6895], ["Mg", 0.1844, 0.5304, 0.6063], ["O", 0.9405, 0.542, 0.8797], ["Al", 0.9857, 0.23, 0.0594], ["Al", 0.2795, 0.6935, 0.4165], ["Mg", 0.6573, 0.6586, 0.7113], ["Mg", 0.1669, 0.0923, 0.932], ["O", 0.678, 0.8314, 0.3605], ["Mg", 0.9498, 0.571, 0.1667], ["Mg", 0.915, 0.0582, 0.9095], ["Al", 0.7998, 0.5287, 0.9309], ["O", 0.6393, 0.3049, 0.1252], ["O", 0.5601, 0.5743, 0.2579], ["O", 0.5382, 0.0191, 0.4233], ["Mg", 0.7484, 0.8067, 0.9519], ["O", 0.0259, 0.0834, 0.0349], ["Al", 0.7242, 0.175, 0.1188], ["O", 0.489, 0.3234, 0.3558], ["Mg", 0.4118, 0.5514, 0.1674], ["O", 0.2271, 0.3229, 0.3926], ["Al", 0.0258, 0.8523, 0.8279], ["O", 0.2551, 0.5956, 0.2942], ["O", 0.9747, 0.4425, 0.276], ["O", 0.4898, 0.0664, 0.9484], ["Mg", 0.5676, 0.47, 0.8788], ["Mg", 0.0738, 0.9884, 0.1691], ["O", 0.6585, 0.915, 0.8455], ["Al", 0.6317, 0.0598, 0.8913], ["Al", 0.579, 0.4521, 0.3615], ["O", 0.3397, 0.1009, 0.3767], ["O", 0.3039, 0.4141, 0.6453], ["O", 0.8938, 0.4325, 0.6711], ["Mg", 0.1872, 0.4148, 0.0683], ["Mg", 0.1819, 0.1418, 0.4213], ["O", 0.4251, 0.2291, 0.6191], ["Mg", 0.613, 0.9119, 0.1969], ["Mg", 0.2421, 0.7133, 0.7704], ["Mg", 0.9203, 0.024, 0.3717], ["O", 0.5128, 0.7364, 0.6693], ["O", 0.4049, 0.7883, 0.4091], ["O", 0.9523, 0.8861, 0.4681], ["Mg", 0.0166, 0.3865, 0.8188], ["Mg", 0.4761, 0.3048, 0.0555], ["Al", 0.4033, 0.0408, 0.0784], ["Mg", 0.098, 0.5925, 0.9145], ["O", 0.0517, 0.4941, 0.5002], ["O", 0.7705, 0.0888, 0.4457], ["O", 0.0781, 0.0001, 0.8056], ["Mg", 0.8101, 0.7997, 0.2461], ["Mg", 0.6474, 0.625, 0.1142], ["O", 0.8904, 0.8864, 0.8988], ["O", 0.2574, 0.0066, 0.0441], ["Al", 0.1956, 0.6723, 0.1677], ["O", 0.519, 0.5756, 0.0114], ["Mg", 0.2547, 0.8396, 0.0167], ["O", 0.9261, 0.9187, 0.2327], ["O", 0.9431, 0.2605, 0.914], ["Mg", 0.8359, 0.7909, 0.5432], ["Mg", 0.5253, 0.1519, 0.2961], ["O", 0.7213, 0.917, 0.5943], ["O", 0.3894, 0.8084, 0.8987], ["Mg", 0.7768, 0.394, 0.1885], ["O", 0.7349, 0.4213, 0.3613], ["Mg", 0.2447, 0.0019, 0.7115], ["O", 0.909, 0.6734, 0.3019], ["O", 0.7883, 0.6308, 0.5901], ["Mg", 0.733, 0.4585, 0.6122], ["O", 0.1715, 0.0974, 0.5847], ["O", 0.5309, 0.5348, 0.4822], ["Mg", 0.9386, 0.6065, 0.7074], ["Mg", 0.7819, 0.2515, 0.8464], ["O", 0.0734, 0.2921, 0.6787], ["O", 0.4486, 0.9275, 0.173], ["O", 0.6992, 0.7885, 0.1142], ["O", 0.7972, 0.5371, 0.0901], ["O", 0.3462, 0.4009, 0.1325], ["O", 0.4583, 0.3329, 0.876], ["O", 0.3199, 0.6741, 0.0758], ["Mg", 0.433, 0.1631, 0.8081], ["Mg", 0.7305, 0.1228, 0.6266], ["O", 0.3623, 0.587, 0.8215], ["Mg", 0.556, 0.694, 0.4004], ["Al", 0.4095, 0.6641, 0.9464], ["O", 0.0612, 0.1026, 0.31], ["Al", 0.9908, 0.3657, 0.5711], ["O", 0.1032, 0.5735, 0.0955], ["O", 0.3079, 0.6367, 0.5554], ["O", 0.9515, 0.7987, 0.6953], ["Mg", 0.2401, 0.246, 0.6639], ["O", 0.9424, 0.2757, 0.4575], ["O", 0.1331, 0.7697, 0.9039], ["Mg", 0.4252, 0.0832, 0.5353], ["O", 0.1655, 0.426, 0.9032], ["Mg", 0.0267, 0.8058, 0.3239], ["Mg", 0.3811, 0.8165, 0.5887], ["O", 0.1112, 0.6033, 0.7347], ["O", 0.6967, 0.2903, 0.5858], ["Mg", 0.084, 0.8363, 0.5673], ["O", 0.6604, 0.0737, 0.2104], ["O", 0.1008, 0.2909, 0.1379]]}, "structure_after_r2scan": {"lattice_angstrom": [[11.42, -0.005, -0.04], [-0.005, 11.361, -0.017], [-0.04, -0.017, 11.355]], "sites_fractional": [["Mg", 0.8088, 0.9212, 0.7423], ["O", 0.4201, 0.1733, 0.1527], ["O", 0.8645, 0.2392, 0.1634], ["O", 0.2656, 0.1547, 0.8094], ["O", 0.7498, 0.118, 0.9744], ["O", 0.7238, 0.4034, 0.8909], ["O", 0.1515, 0.7685, 0.4281], ["Mg", 0.3262, 0.2749, 0.2554], ["O", 0.7227, 0.6539, 0.873], ["Mg", 0.4433, 0.5683, 0.6393], ["O", 0.4168, 0.9772, 0.671], ["O", 0.1496, 0.8174, 0.1785], ["O", 0.2231, 0.8413, 0.6649], ["O", 0.8589, 0.0954, 0.739], ["Mg", 0.4998, 0.8717, 0.7831], ["O", 0.5877, 0.4899, 0.7083], ["Mg", 0.3139, 0.422, 0.8234], ["Mg", 0.3784, 0.3498, 0.4937], ["Mg", 0.8956, 0.5313, 0.4016], ["Mg", 0.3938, 0.9425, 0.3314], ["O", 0.6233, 0.1615, 0.7734], ["Mg", 0.0049, 0.2679, 0.289], ["Mg", 0.1356, 0.4643, 0.3494], ["Al", 0.6764, 0.9614, 0.451], ["Mg", 0.0258, 0.1217, 0.6817], ["Mg", 0.7735, 0.2628, 0.4374], ["Mg", 0.561, 0.3111, 0.6895], ["Mg", 0.1845, 0.5298, 0.6069], ["O", 0.9405, 0.5419, 0.8806], ["Al", 0.9859, 0.2303, 0.06], ["Al", 0.279, 0.6933, 0.4168], ["Mg", 0.6567, 0.6586, 0.7103], ["Mg", 0.1665, 0.0946, 0.9323], ["O", 0.6778, 0.8305, 0.3602], ["Mg", 0.9507, 0.5706, 0.1664], ["Mg", 0.9146, 0.059, 0.9096], ["Al", 0.8001, 0.5291, 0.9307], ["O", 0.64, 0.3049, 0.1262], ["O", 0.5603, 0.5747, 0.2584], ["O", 0.5382, 0.0182, 0.4229], ["Mg", 0.7491, 0.8072, 0.9518], ["O", 0.0262, 0.0839, 0.0348], ["Al", 0.7245, 0.175, 0.1194], ["O", 0.4893, 0.3232, 0.3556], ["Mg", 0.412, 0.5515, 0.1671], ["O", 0.2276, 0.3234, 0.392], ["Al", 0.0255, 0.8526, 0.8287], ["O", 0.2552, 0.5949, 0.2943], ["O", 0.974, 0.4421, 0.2755], ["O", 0.4902, 0.0658, 0.9475], ["Mg", 0.5677, 0.4702, 0.8789], ["Mg", 0.073, 0.9889, 0.1694], ["O", 0.659, 0.9155, 0.8453], ["Al", 0.6316, 0.0601, 0.8916], ["Al", 0.5789, 0.4522, 0.3619], ["O", 0.3394, 0.1003, 0.376], ["O", 0.3046, 0.4141, 0.6454], ["O", 0.8938, 0.4323, 0.6701], ["Mg", 0.1874, 0.4145, 0.0684], ["Mg", 0.1827, 0.1422, 0.4211], ["O", 0.425, 0.2286, 0.6183], ["Mg", 0.6127, 0.9116, 0.1958], ["Mg", 0.2413, 0.7133, 0.7713], ["Mg", 0.9205, 0.0246, 0.3715], ["O", 0.5121, 0.7364, 0.6696], ["O", 0.4039, 0.7882, 0.4094], ["O", 0.9522, 0.8865, 0.4687], ["Mg", 0.0166, 0.3864, 0.8189], ["Mg", 0.4771, 0.3051, 0.056], ["Al", 0.4036, 0.0405, 0.0766], ["Mg", 0.0981, 0.5923, 0.9147], ["O", 0.0513, 0.4935, 0.5003], ["O", 0.7706, 0.0879, 0.4457], ["O", 0.078, 0.0004, 0.8053], ["Mg", 0.8102, 0.7995, 0.246], ["Mg", 0.6477, 0.625, 0.1149], ["O", 0.8911, 0.8866, 0.8996], ["O", 0.2578, 0.0073, 0.0426], ["Al", 0.1965, 0.673, 0.168], ["O", 0.5191, 0.5765, 0.0116], ["Mg", 0.255, 0.84, 0.0167], ["O", 0.926, 0.9185, 0.2322], ["O", 0.9432, 0.2608, 0.9142], ["Mg", 0.8357, 0.7914, 0.543], ["Mg", 0.5256, 0.1514, 0.2954], ["O", 0.7211, 0.9167, 0.5942], ["O", 0.3889, 0.8091, 0.8989], ["Mg", 0.7777, 0.3941, 0.1891], ["O", 0.7345, 0.4215, 0.3621], ["Mg", 0.2448, 0.0024, 0.7124], ["O", 0.9095, 0.673, 0.3018], ["O", 0.788, 0.6311, 0.59], ["Mg", 0.7329, 0.458, 0.6128], ["O", 0.171, 0.0968, 0.5845], ["O", 0.53, 0.5348, 0.4823], ["Mg", 0.9383, 0.6064, 0.708], ["Mg", 0.7818, 0.2518, 0.8465], ["O", 0.0739, 0.292, 0.6786], ["O", 0.4486, 0.9274, 0.1721], ["O", 0.6993, 0.7884, 0.1136], ["O", 0.7975, 0.5376, 0.0903], ["O", 0.3465, 0.4007, 0.132], ["O", 0.4589, 0.3324, 0.8758], ["O", 0.3198, 0.6745, 0.0758], ["Mg", 0.4333, 0.1628, 0.8072], ["Mg", 0.7292, 0.1217, 0.6265], ["O", 0.362, 0.5872, 0.8219], ["Mg", 0.5544, 0.6944, 0.4015], ["Al", 0.4094, 0.665, 0.9468], ["O", 0.0613, 0.1029, 0.3103], ["Al", 0.9907, 0.3652, 0.5711], ["O", 0.1037, 0.5739, 0.096], ["O", 0.3071, 0.6363, 0.5556], ["O", 0.9514, 0.7988, 0.6955], ["Mg", 0.2405, 0.2458, 0.6633], ["O", 0.9412, 0.2749, 0.4575], ["O", 0.1325, 0.77, 0.9049], ["Mg", 0.4254, 0.0825, 0.5346], ["O", 0.1659, 0.4259, 0.9029], ["Mg", 0.0269, 0.8063, 0.3239], ["Mg", 0.3801, 0.8162, 0.5897], ["O", 0.1103, 0.6033, 0.7345], ["O", 0.6963, 0.2896, 0.5859], ["Mg", 0.0839, 0.8361, 0.568], ["O", 0.6604, 0.0734, 0.2102], ["O", 0.1014, 0.291, 0.1385]]}, "notes_on_the_results": {"known_limit": "Against 12 measured cases on GaN and SiC, ten of this method's conduction edges were within about 0.8 eV, as often high as low. MgO's was about 3 eV too low, and that of an oxide of Al and Ti 1.5 eV too high. So a change in the barrier for electrons between insulators was no better than predicting none. "}, "run_times": ["r²SCAN and HSE06 on the channel's crystal in our DFT code (4 atoms): 11 s on 16 vCPUs (Intel Xeon).", "melt, quench and vibrations of the glass with PET-MAD, 6 runs (126 atoms): 2,616 to 4,400 s each on 4 vCPUs (AMD EPYC).", "r²SCAN relaxation of the glass in our DFT code, 6 runs (126 atoms): 61 to 354 s each on 16 vCPUs (AMD EPYC, Intel Xeon).", "levels of the glass in our DFT code, once with HSE06 and twice with dielectric-dependent PBE0, 6 runs (126 atoms): 252 to 393 s each on 16 vCPUs (AMD EPYC, Intel Xeon).", "melt and quench of the insulator on the channel with PET-MAD, 10 runs (303 atoms): 1,163 to 2,783 s each on 16 vCPUs (AMD EPYC).", "r²SCAN relaxation of the stack in our DFT code, 10 runs (393 atoms): 304 to 831 s each on 16 vCPUs (AMD EPYC, Intel Xeon)."]}